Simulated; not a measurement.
{"subject": "Diffusion of the Ta interstitial along the Σ7 (21-30) twin boundary of TaN (WC type)", "series": ["Interstitials diffusing along the Σ7 (21-30) twin boundary of TaN (WC type), in which the moving element changes", "Diffusion of the Ta interstitial along grain boundaries of TaN (WC type), in which the boundary changes"], "method": "Plane-wave PAW r²SCAN, at a cutoff of 510 eV, with no spin–orbit coupling, zero-point energy, tunnelling or entropy. The periodic cell has 208 sites and one defect, 9.7 Å from its images. Its size is fixed, as are the atoms at its second boundary, 13.0 Å away. The perfect crystal's cell has 128 sites, and meshes that are about as dense. The perfect crystal's lowest form was also relaxed in r²SCAN in a cell of 432 sites. That changes its lowest energy by -1.09 eV in r²SCAN, and the segregation energies count from there. PBEsol and RPBE take r²SCAN's change. The perfect crystal's barriers are still the smaller cell's. A learned potential proposed the defect's forms and the hops between them, some of several atoms at once, within about 4.5 Å of the boundary. An optimiser of ours then relaxed on r²SCAN's forces the forms that might be lowest, and the forms and saddles of the lowest routes, aiming at 0.03 eV/Å, on 4 k-points and with a Gaussian smearing of 0.25 eV. Those runs had no spin. Hops in which atoms pass from site to site in a ring round the cell were left out. Each relaxed hop was traced from end to end, in steps that move no atom by more than about 1 Å, so a short one may have no points but its ends and its top. No frequencies were calculated. Each energy is a single point on 23 k-points, with a search for lower electronic states, extrapolated from a smearing of 0.15 eV. There the program solves a few k-points and interpolates to the rest, and the search's trials take a coarser mesh. The other methods are such single points on r²SCAN's deciding structures, on 23 k-points, scaled to their own volume of TaN: PBEsol (480 eV, lengths × 0.9954) and RPBE (480 eV, lengths × 1.0098). Lengths, charges and moments are r²SCAN's. A route is a chain of hops that carries the defect on without end, at least partly along the named direction, and its migration barrier is its highest point over that defect's lowest form. Of the host's atoms only Ta was sent from site to site, so forms and routes with antisites weren't sought, though any that turned up count. They could raise or lower the barrier. The clean boundary has the crystal's composition, and a strongly bound defect may mean that a real one doesn't. Each migration barrier counts from the lowest state in its own cell, so where the boundary binds the mover it can have a higher one than the crystal and still carry more.", "known_errors": "In random cases without a gap, a second search, twice as hard and on another potential, changed the easiest direction's value by 0.03 eV on average (2% of the mean value), and by over 0.1 eV in 4 of 32, and the other direction's by 0.02 eV on average (1% of the mean value), and by over 0.1 eV in 3 of 32. In tests, mostly of metals' grain boundaries, a new search in a cell of about twice the area changed the easiest direction's value by 0.15 eV on average (8% of the mean value), and by over 0.1 eV in 7 of 12, and the other direction's by 0.13 eV on average (6% of the mean value), and by over 0.1 eV in 3 of 11. One ordered boundary or interface at 0 K isn't a real one, which is more disordered and has many routes. ", "lab_check": "Too few measurements could be compared to pass or fail our migration barriers in conducting compounds. The mean error of r²SCAN was 1.56 eV for 3 loosely measured activation energies of guests in films of TiN (205% of their size, with all of ours too high). Such measurements disagree widely, and a film may have open gaps between its grains.", "clean_boundary": {"method": "r²SCAN", "crystal": "WC type", "sigma": 7, "disorientation_deg": 38.21, "energy_J_m2": 2.008, "excess_volume_A": 0.55, "work_of_separation_J_m2": 4.87, "roomiest_hole_radius_A": 2.34, "roomiest_hole_radius_in_the_bulk_A": 1.84, "repeat_in_coincidence_cells": 1, "found_by": "A search of 1,916 trials on interatomic potentials, ranked by the learned PET-MAD, varied the grains' slide, the boundary's number of atoms and its repeat, at the crystal's composition. r²SCAN relaxed the lowest candidates, and this is the lowest of those that ended soundly, or the simplest that ties with it. Another form lies within 3% of its energy.", "parted_faces": "That work of separation is to the faces that its cut leaves. "}, "in_the_perfect_crystal": [{"defect": "the Ta interstitial", "searched": {"PET-MAD": {"starts": 58, "forms": 9, "paths": 821}, "r²SCAN": {"forms": 8, "paths": 4, "further_tops_looked_at": 8}}, "forms": [{"form": "A", "Ta_atom_farthest_off_a_site": {"neighbours_A": {"N": [2.0, 2.0, 2.03], "Ta": [2.44, 2.56]}, "next_atom_beyond_those_A": 3.23, "Voronoi_volume_A3": 12.4, "from_the_nearest_Ta_site_A": 1.28, "Bader_charge_e": 1.31}, "host_atoms_well_off_their_sites": 2, "over_the_lowest_form_eV": {"r²SCAN": 0.0}}, {"form": "B", "Ta_atom_farthest_off_a_site": {"neighbours_A": {"N": [2.0, 2.02, 2.02], "Ta": [2.41, 2.41]}, "next_atom_beyond_those_A": 3.28, "Voronoi_volume_A3": 12.0, "from_the_nearest_Ta_site_A": 1.44, "Bader_charge_e": 1.35}, "host_atoms_well_off_their_sites": 3, "over_the_lowest_form_eV": {"r²SCAN": 0.21}}, {"form": "C", "Ta_atom_farthest_off_a_site": {"neighbours_A": {"N": [1.99, 1.99, 2.06], "Ta": [2.37, 2.37]}, "next_atom_beyond_those_A": 3.27, "Voronoi_volume_A3": 11.8, "from_the_nearest_Ta_site_A": 1.44, "Bader_charge_e": 1.33}, "host_atoms_well_off_their_sites": 3, "over_the_lowest_form_eV": {"r²SCAN": 0.39}}, {"form": "D", "Ta_atom_farthest_off_a_site": {"neighbours_A": {"N": [1.9, 2.08, 2.11], "Ta": [2.29, 2.3]}, "next_atom_beyond_those_A": 2.98, "Voronoi_volume_A3": 11.5, "from_the_nearest_Ta_site_A": 1.16, "Bader_charge_e": 1.11}, "host_atoms_well_off_their_sites": 2, "over_the_lowest_form_eV": {"r²SCAN": 0.95}}, {"form": "E", "Ta_atom_farthest_off_a_site": {"neighbours_A": {"N": [2.06, 2.28, 2.31], "Ta": [2.35, 2.37, 2.39, 2.42]}, "next_atom_beyond_those_A": 2.91, "Voronoi_volume_A3": 11.6, "from_the_nearest_Ta_site_A": 1.9, "Bader_charge_e": 0.15}, "host_atoms_well_off_their_sites": 2, "over_the_lowest_form_eV": {"r²SCAN": 1.35}}, {"form": "F", "Ta_atom_farthest_off_a_site": {"neighbours_A": {"N": [1.81, 2.15, 2.17], "Ta": [2.36, 2.36, 2.38, 2.38]}, "next_atom_beyond_those_A": 2.72, "Voronoi_volume_A3": 10.1, "from_the_nearest_Ta_site_A": 2.05, "Bader_charge_e": 0.37}, "host_atoms_well_off_their_sites": 1, "over_the_lowest_form_eV": {"r²SCAN": 1.7}}, {"form": "G", "Ta_atom_farthest_off_a_site": {"neighbours_A": {"N": [1.78, 2.14, 2.14], "Ta": [2.36, 2.36, 2.39, 2.39]}, "next_atom_beyond_those_A": 2.68, "Voronoi_volume_A3": 9.8, "from_the_nearest_Ta_site_A": 2.01, "Bader_charge_e": 0.4}, "host_atoms_well_off_their_sites": 1, "over_the_lowest_form_eV": {"r²SCAN": 1.92}}, {"form": "H", "Ta_atom_farthest_off_a_site": {"neighbours_A": {"N": [1.85, 2.07], "Ta": [2.23, 2.23]}, "next_atom_beyond_those_A": 2.54, "Voronoi_volume_A3": 11.0, "from_the_nearest_Ta_site_A": 1.5, "Bader_charge_e": 0.89}, "host_atoms_well_off_their_sites": 1, "over_the_lowest_form_eV": {"r²SCAN": 3.4}}], "main_hops": [{"hop": 1, "between_forms": ["A", "A"], "atoms_that_move_A": [["Ta", 1.04], ["Ta", 1.03]], "Ta_at_the_top": {"neighbours_A": {"N": [2.04, 2.1]}, "next_atom_beyond_those_A": 2.33, "Voronoi_volume_A3": 11.8, "Bader_charge_e": 0.96}, "top_over_its_two_ends_eV": {"r²SCAN": [0.29, 0.29]}, "top_over_the_lowest_form_eV": {"r²SCAN": 0.29}}], "lowest_route_in_any_direction": {"hops_in_a_repeat": 2, "repeat_A": 5.77, "highest_hop": 1, "migration_barrier_eV": {"r²SCAN": 0.29, "PBEsol": 0.21, "RPBE": 0.29}}}], "at_the_boundary": [{"defect": "the Ta interstitial", "searched": {"PET-MAD": {"starts": 167, "forms": 56, "paths": 788}, "r²SCAN": {"forms": 9, "paths": 3, "further_tops_looked_at": 10}}, "forms": [{"form": "A", "Ta_atom_farthest_off_a_site": {"height_A": 0.12, "neighbours_A": {"N": [1.97, 1.97]}, "next_atom_beyond_those_A": 2.59, "Voronoi_volume_A3": 13.1, "from_the_nearest_Ta_site_A": 2.25, "Bader_charge_e": 0.33}, "host_atoms_well_off_their_sites": 2, "over_the_lowest_form_eV": {"r²SCAN": 0.0}}, {"form": "B", "Ta_atom_farthest_off_a_site": {"height_A": 0.65, "neighbours_A": {"N": [2.04, 2.25, 2.3]}, "next_atom_beyond_those_A": 2.6, "Voronoi_volume_A3": 14.1, "from_the_nearest_Ta_site_A": 1.68, "Bader_charge_e": 0.68}, "host_atoms_well_off_their_sites": 3, "over_the_lowest_form_eV": {"r²SCAN": 0.92}}, {"form": "C", "Ta_atom_farthest_off_a_site": {"height_A": 0.54, "neighbours_A": {"N": [1.99, 2.23, 2.25]}, "next_atom_beyond_those_A": 2.62, "Voronoi_volume_A3": 13.7, "from_the_nearest_Ta_site_A": 1.79, "Bader_charge_e": 0.8}, "host_atoms_well_off_their_sites": 3, "over_the_lowest_form_eV": {"r²SCAN": 1.07}}, {"form": "D", "Ta_atom_farthest_off_a_site": {"height_A": 0.3, "neighbours_A": {"N": [1.94, 1.95, 2.11]}, "next_atom_beyond_those_A": 2.63, "Voronoi_volume_A3": 11.8, "from_the_nearest_Ta_site_A": 2.31, "Bader_charge_e": 0.8}, "host_atoms_well_off_their_sites": 1, "over_the_lowest_form_eV": {"r²SCAN": 1.21}}, {"form": "E", "Ta_atom_farthest_off_a_site": {"height_A": 1.06, "neighbours_A": {"N": [2.17, 2.39, 2.48], "Ta": [2.37, 2.42, 2.72, 2.72, 2.92, 2.92]}, "next_atom_beyond_those_A": 3.46, "Voronoi_volume_A3": 15.0, "from_the_nearest_Ta_site_A": 1.96, "Bader_charge_e": 0.02}, "host_atoms_well_off_their_sites": 1, "over_the_lowest_form_eV": {"r²SCAN": 1.26}}, {"form": "F", "Ta_atom_farthest_off_a_site": {"height_A": 1.29, "neighbours_A": {"N": [2.33, 2.34, 2.73, 2.76], "Ta": [2.52, 2.54, 2.63, 2.64, 2.65, 2.65]}, "next_atom_beyond_those_A": 3.18, "Voronoi_volume_A3": 13.9, "from_the_nearest_Ta_site_A": 2.23, "Bader_charge_e": 0.16}, "host_atoms_well_off_their_sites": 1, "over_the_lowest_form_eV": {"r²SCAN": 1.67}}, {"form": "G", "Ta_atom_farthest_off_a_site": {"height_A": 1.05, "neighbours_A": {"N": [2.13, 2.39, 2.42], "Ta": [2.48, 2.6, 2.6, 2.68, 2.68, 2.88, 2.88]}, "next_atom_beyond_those_A": 3.56, "Voronoi_volume_A3": 14.3, "from_the_nearest_Ta_site_A": 1.96, "Bader_charge_e": -0.01}, "host_atoms_well_off_their_sites": 5, "over_the_lowest_form_eV": {"r²SCAN": 1.82}}, {"form": "H", "Ta_atom_farthest_off_a_site": {"height_A": 0.63, "neighbours_A": {"N": [2.04, 2.25, 2.31]}, "next_atom_beyond_those_A": 2.61, "Voronoi_volume_A3": 14.2, "from_the_nearest_Ta_site_A": 1.71, "Bader_charge_e": 0.7}, "host_atoms_well_off_their_sites": 4, "over_the_lowest_form_eV": {"r²SCAN": 2.03}}], "main_hops": [{"hop": 1, "between_forms": ["E", "F"], "atoms_that_move_A": [["Ta", 1.48]], "Ta_at_the_top": {"height_A": 1.17, "neighbours_A": {"N": [2.14, 2.58, 2.72, 2.79], "Ta": [2.47, 2.5, 2.57, 2.63]}, "next_atom_beyond_those_A": 2.9, "Voronoi_volume_A3": 14.4, "Bader_charge_e": 0.02}, "top_over_its_two_ends_eV": {"r²SCAN": [0.82, 0.42]}, "top_over_the_lowest_form_eV": {"r²SCAN": 2.08}}, {"hop": 2, "between_forms": ["B", "E"], "atoms_that_move_A": [["N", 1.91], ["Ta", 1.49], ["Ta", 0.84]], "N_at_the_top": {"height_A": 1.22, "neighbours_A": {"Ta": [1.88, 1.99, 2.03, 2.1], "N": [2.39]}, "next_atom_beyond_those_A": 2.72, "Voronoi_volume_A3": 10.8, "Bader_charge_e": -1.59}, "top_over_its_two_ends_eV": {"r²SCAN": [2.2, 1.85]}, "top_over_the_lowest_form_eV": {"r²SCAN": 3.12}}, {"hop": 3, "between_forms": ["B", "E"], "atoms_that_move_A": [["Ta", 2.32], ["Ta", 1.88], ["N", 1.49], ["Ta", 1.12]], "Ta_at_the_top": {"height_A": 0.15, "neighbours_A": {"N": [1.91, 2.0]}, "next_atom_beyond_those_A": 2.25, "Voronoi_volume_A3": 12.7, "Bader_charge_e": 1.33}, "top_over_its_two_ends_eV": {"r²SCAN": [2.33, 1.99]}, "top_over_the_lowest_form_eV": {"r²SCAN": 3.25}}], "lowest_route_along_[0001]": {"hops_in_a_repeat": 2, "repeat_A": {"[0001]": 2.88, "[4-510]": 0.0}, "highest_hop": 1, "migration_barrier_eV": {"r²SCAN": 2.08, "PBEsol": 1.92, "RPBE": 1.94}}, "lowest_route_along_[4-510]": {"hops_in_a_repeat": 2, "repeat_A": {"[0001]": 0.0, "[4-510]": 7.77}, "highest_hop": 3, "migration_barrier_eV": {"r²SCAN": 3.25, "PBEsol": 3.08, "RPBE": 2.87}}}], "result": {"in the perfect crystal": {"migration_barrier_eV": {"r²SCAN": 0.29, "PBEsol": 0.21, "RPBE": 0.29}}, "along [0001]": {"migration_barrier_eV": {"r²SCAN": 2.08, "PBEsol": 1.92, "RPBE": 1.94}}, "along [4-510]": {"migration_barrier_eV": {"r²SCAN": 3.25, "PBEsol": 3.08, "RPBE": 2.87}}, "segregation_energy_eV_negative_if_bound": {"r²SCAN": -8.96, "PBEsol": -8.72, "RPBE": -7.93}, "easiest_top_over_the_lowest_state_in_the_perfect_crystal_eV": {"r²SCAN": -6.88, "PBEsol": -6.8, "RPBE": -5.99}, "easiest_direction_less_the_perfect_crystal_eV": {"r²SCAN": 1.79, "PBEsol": 1.71, "RPBE": 1.65}, "agreement": "The methods agree on the sign. In r²SCAN, PBEsol and RPBE the migration barrier is higher along the boundary. They span 0.14 eV, or 8% of the largest.", "with_the_segregation_energy_counted": {"about": "That difference plus the segregation energy is the change in the activation energy of the flux that this defect carries, while it's dilute and in equilibrium with the perfect crystal. A strongly bound one soon fills its sites, and then gains less. Another defect may carry more.", "easiest_direction_less_the_perfect_crystal_eV": {"r²SCAN": -7.17, "PBEsol": -7.01, "RPBE": -6.28}, "agreement": "The methods agree on the sign. In r²SCAN, PBEsol and RPBE that flux has a lower activation energy along the boundary. They span 0.89 eV, or 12% of the largest."}, "log10_rates": {"about": "The common logarithm of (kT/h) exp(−E/kT), per second, with that migration barrier as E. The prefactor is assumed, and entropies and correlation are left out, so it may be off by a few powers of ten. It's for a defect that is already there.", "at_100_C": {"easiest direction": {"r²SCAN": -15.2, "PBEsol": -13.0, "RPBE": -13.3, "spread": 2.2}, "perfect crystal": {"r²SCAN": 9.0, "PBEsol": 10.1, "RPBE": 9.0, "spread": 1.1}}, "at_400_C": {"easiest direction": {"r²SCAN": -2.4, "PBEsol": -1.2, "RPBE": -1.4, "spread": 1.2}, "perfect crystal": {"r²SCAN": 11.0, "PBEsol": 11.6, "RPBE": 11.0, "spread": 0.6}}}}, "structures": {"of": "the Ta interstitial, at the boundary, relaxed in r²SCAN", "cell_A": [[5.7695, 7.7693, 0.0], [-5.7695, 7.7693, 0.0], [0.0, 0.0, 26.0802]], "boundary_at_z_A": 13.04, "symbols": "N N N N N N N N N N N N Ta Ta Ta Ta Ta Ta Ta Ta Ta Ta Ta Ta Ta Ta Ta Ta N N N N N N N N N N N N N N N N N N N N N N N N N N N N N N N N N N N N N N N N N N N N N N N N N N N N N N N N N N N N N N N N N N N N N N N N N N N N N N N N N N N N N N N N N N N N Ta Ta Ta Ta Ta Ta Ta Ta Ta Ta Ta Ta Ta Ta Ta Ta Ta Ta Ta Ta Ta Ta Ta Ta Ta Ta Ta Ta Ta Ta Ta Ta Ta Ta Ta Ta Ta Ta Ta Ta Ta Ta Ta Ta Ta Ta Ta Ta Ta Ta Ta Ta Ta Ta Ta Ta Ta Ta Ta Ta Ta Ta Ta Ta Ta Ta Ta Ta Ta Ta Ta Ta Ta Ta Ta Ta Ta Ta Ta Ta Ta Ta Ta Ta Ta Ta Ta Ta Ta", "lowest_form_A": [[-1.44, 12.62, 1.13], [-1.44, 9.42, 24.72], [-2.88, 11.55, 25.09], [1.44, 4.85, 1.13], [1.44, 1.65, 24.72], [0.0, 3.78, 25.09], [1.44, 12.62, 1.13], [1.44, 9.42, 24.72], [0.0, 11.55, 25.09], [4.33, 12.62, 1.13], [4.33, 9.42, 24.72], [2.88, 11.55, 25.09], [-1.44, 10.6, 0.33], [-1.44, 14.56, 1.42], [-1.44, 12.93, 24.48], [-2.88, 7.93, 25.13], [1.44, 2.83, 0.33], [1.44, 6.79, 1.42], [1.44, 5.16, 24.48], [0.0, 0.16, 25.13], [1.44, 10.6, 0.33], [1.44, 14.56, 1.42], [1.44, 12.93, 24.48], [0.0, 7.93, 25.13], [4.33, 10.6, 0.33], [4.33, 14.56, 1.42], [4.33, 12.93, 24.48], [2.88, 7.93, 25.13], [-1.44, 10.39, 2.39], [-1.44, 15.43, 3.27], [-1.44, 12.61, 4.13], [-1.44, 9.82, 5.07], [-1.44, 14.82, 6.01], [-1.44, 12.05, 6.98], [-1.44, 9.29, 7.95], [-1.44, 14.26, 8.88], [-1.44, 11.62, 9.72], [-1.43, 8.5, 10.75], [-1.45, 13.93, 11.68], [-2.87, 11.74, 12.04], [-1.44, 10.68, 14.21], [-1.46, 12.89, 15.51], [-1.44, 7.87, 16.36], [-1.44, 10.69, 17.24], [-1.44, 13.48, 18.19], [-1.44, 8.49, 19.12], [-1.44, 11.26, 20.1], [-1.44, 14.03, 21.06], [-1.44, 9.05, 21.99], [-1.44, 11.71, 22.82], [-1.44, 14.82, 23.83], [1.44, 2.62, 2.38], [1.44, 7.66, 3.27], [1.44, 4.84, 4.12], [1.44, 2.04, 5.07], [1.44, 7.05, 6.01], [1.45, 4.29, 6.96], [1.45, 1.52, 7.92], [1.44, 6.51, 8.88], [1.43, 3.93, 9.63], [1.47, 0.69, 10.68], [1.42, 6.09, 11.66], [-0.0, -0.87, 14.03], [1.54, 2.79, 14.39], [1.45, 5.14, 15.45], [1.45, 0.06, 16.45], [1.44, 2.92, 17.27], [1.44, 5.72, 18.18], [1.44, 0.72, 19.14], [1.44, 3.49, 20.1], [1.44, 6.26, 21.05], [1.44, 1.28, 21.99], [1.44, 3.94, 22.82], [1.44, 7.05, 23.83], [1.44, 10.39, 2.39], [1.44, 15.43, 3.27], [1.44, 12.61, 4.13], [1.44, 9.82, 5.07], [1.44, 14.82, 6.01], [1.44, 12.05, 6.98], [1.44, 9.29, 7.95], [1.44, 14.26, 8.88], [1.44, 11.62, 9.73], [1.43, 8.5, 10.75], [1.45, 13.93, 11.68], [0.0, 11.79, 12.08], [1.44, 10.68, 14.21], [1.46, 12.89, 15.51], [1.44, 7.87, 16.36], [1.44, 10.69, 17.24], [1.44, 13.48, 18.19], [1.44, 8.49, 19.12], [1.44, 11.26, 20.1], [1.44, 14.03, 21.06], [1.44, 9.05, 21.99], [1.44, 11.71, 22.82], [1.44, 14.82, 23.83], [4.33, 10.39, 2.38], [4.33, 15.43, 3.27], [4.33, 12.61, 4.12], [4.33, 9.81, 5.07], [4.33, 14.82, 6.01], [4.32, 12.06, 6.96], [4.32, 9.29, 7.92], [4.33, 14.28, 8.88], [4.34, 11.7, 9.63], [4.3, 8.46, 10.68], [4.35, 13.86, 11.66], [2.87, 11.74, 12.04], [4.24, 10.56, 14.39], [4.32, 12.91, 15.45], [4.32, 7.83, 16.45], [4.33, 10.69, 17.27], [4.33, 13.49, 18.18], [4.33, 8.49, 19.14], [4.33, 11.26, 20.1], [4.33, 14.03, 21.05], [4.33, 9.05, 21.99], [4.33, 11.71, 22.82], [4.33, 14.82, 23.83], [-2.88, 11.98, 2.53], [-2.88, 9.25, 3.46], [-2.88, 14.27, 4.4], [-2.88, 11.5, 5.39], [-2.88, 8.72, 6.34], [-2.88, 13.72, 7.29], [-2.88, 10.97, 8.27], [-2.88, 8.16, 9.2], [-2.88, 13.16, 10.23], [-1.41, 10.41, 11.38], [-2.91, 15.4, 12.04], [-1.42, 12.75, 13.41], [-1.43, 8.73, 14.48], [-2.86, 11.32, 15.65], [-2.89, 14.04, 16.59], [-2.88, 9.02, 17.51], [-2.88, 11.81, 18.52], [-2.88, 14.59, 19.46], [-2.88, 9.59, 20.41], [-2.88, 12.37, 21.4], [-2.88, 15.15, 22.32], [-2.88, 10.18, 23.32], [0.0, 4.21, 2.53], [0.0, 1.48, 3.45], [0.0, 6.5, 4.4], [0.0, 3.73, 5.39], [0.0, 0.95, 6.33], [0.0, 5.96, 7.29], [0.0, 3.19, 8.25], [0.0, 0.39, 9.18], [0.0, 5.41, 10.18], [1.57, 2.62, 11.11], [0.0, 7.62, 12.07], [1.53, 4.92, 13.34], [1.49, 0.75, 14.54], [0.0, 3.57, 15.73], [0.0, 6.3, 16.55], [0.0, 1.25, 17.54], [0.0, 4.05, 18.53], [0.0, 6.82, 19.45], [0.0, 1.82, 20.42], [0.0, 4.6, 21.4], [0.0, 7.38, 22.32], [0.0, 2.42, 23.32], [0.0, 11.98, 2.53], [0.0, 9.25, 3.46], [0.0, 14.27, 4.4], [0.0, 11.49, 5.4], [0.0, 8.72, 6.35], [0.0, 13.72, 7.3], [0.0, 10.96, 8.31], [0.0, 8.18, 9.22], [0.0, 13.17, 10.26], [1.41, 10.41, 11.39], [0.0, 15.5, 12.05], [1.42, 12.75, 13.41], [1.43, 8.72, 14.48], [0.0, 11.31, 15.63], [0.0, 14.04, 16.57], [0.0, 9.03, 17.5], [0.0, 11.81, 18.51], [0.0, 14.59, 19.46], [0.0, 9.59, 20.4], [0.0, 12.37, 21.4], [0.0, 15.15, 22.32], [0.0, 10.18, 23.32], [2.88, 11.98, 2.53], [2.88, 9.25, 3.46], [2.88, 14.27, 4.4], [2.88, 11.5, 5.39], [2.88, 8.72, 6.34], [2.88, 13.72, 7.29], [2.88, 10.97, 8.27], [2.88, 8.16, 9.2], [2.88, 13.16, 10.23], [4.2, 10.38, 11.11], [2.91, 15.4, 12.04], [4.24, 12.69, 13.34], [4.28, 8.52, 14.54], [2.86, 11.32, 15.65], [2.89, 14.04, 16.59], [2.88, 9.02, 17.51], [2.88, 11.81, 18.52], [2.88, 14.59, 19.46], [2.88, 9.59, 20.41], [2.88, 12.37, 21.4], [2.88, 15.15, 22.32], [2.88, 10.18, 23.32], [0.0, 2.65, 13.16]], "top_of_the_easiest_route_A": [[-1.44, 12.62, 1.13], [-1.44, 9.42, 24.72], [-2.88, 11.55, 25.09], [1.44, 4.85, 1.13], [1.44, 1.65, 24.72], [0.0, 3.78, 25.09], [1.44, 12.62, 1.13], [1.44, 9.42, 24.72], [0.0, 11.55, 25.09], [4.33, 12.62, 1.13], [4.33, 9.42, 24.72], [2.88, 11.55, 25.09], [-1.44, 10.6, 0.33], [-1.44, 14.56, 1.42], [-1.44, 12.93, 24.48], [-2.88, 7.93, 25.13], [1.44, 2.83, 0.33], [1.44, 6.79, 1.42], [1.44, 5.16, 24.48], [0.0, 0.16, 25.13], [1.44, 10.6, 0.33], [1.44, 14.56, 1.42], [1.44, 12.93, 24.48], [0.0, 7.93, 25.13], [4.33, 10.6, 0.33], [4.33, 14.56, 1.42], [4.33, 12.93, 24.48], [2.88, 7.93, 25.13], [-1.45, 10.38, 2.39], [-1.45, 15.42, 3.28], [-1.45, 12.59, 4.13], [-1.46, 9.79, 5.07], [-1.46, 14.79, 6.02], [-1.46, 12.02, 6.98], [-1.46, 9.25, 7.93], [-1.47, 14.22, 8.9], [-1.46, 11.58, 9.69], [-1.52, 8.47, 10.68], [-1.48, 13.86, 11.67], [-2.85, 11.65, 11.96], [-1.39, 10.67, 14.21], [-1.44, 12.96, 15.43], [-1.43, 7.93, 16.4], [-1.42, 10.74, 17.22], [-1.42, 13.52, 18.17], [-1.43, 8.53, 19.13], [-1.43, 11.29, 20.09], [-1.43, 14.05, 21.04], [-1.43, 9.07, 21.99], [-1.44, 11.73, 22.81], [-1.44, 14.82, 23.82], [1.44, 2.6, 2.39], [1.44, 7.65, 3.28], [1.43, 4.82, 4.13], [1.43, 2.02, 5.07], [1.43, 7.02, 6.02], [1.43, 4.24, 6.98], [1.42, 1.47, 7.94], [1.42, 6.46, 8.89], [1.43, 3.82, 9.68], [1.41, 0.64, 10.72], [1.41, 6.07, 11.66], [-0.01, 3.89, 12.0], [1.47, 2.8, 14.28], [1.48, 5.15, 15.44], [1.47, 0.13, 16.38], [1.46, 2.96, 17.22], [1.48, 5.74, 18.22], [1.46, 0.75, 19.12], [1.46, 3.52, 20.09], [1.46, 6.28, 21.05], [1.45, 1.3, 21.99], [1.45, 3.96, 22.81], [1.45, 7.05, 23.83], [1.44, 10.38, 2.39], [1.43, 15.42, 3.28], [1.43, 12.59, 4.13], [1.43, 9.79, 5.08], [1.42, 14.79, 6.02], [1.42, 12.01, 6.99], [1.42, 9.25, 7.95], [1.42, 14.22, 8.88], [1.42, 11.57, 9.72], [1.44, 8.48, 10.74], [1.42, 13.87, 11.63], [-0.01, 11.74, 12.02], [1.47, 10.85, 14.15], [1.48, 13.01, 15.45], [1.47, 7.89, 16.36], [1.47, 10.75, 17.2], [1.46, 13.52, 18.17], [1.46, 8.53, 19.11], [1.45, 11.29, 20.08], [1.45, 14.05, 21.05], [1.45, 9.07, 21.98], [1.45, 11.72, 22.81], [1.44, 14.82, 23.83], [4.32, 10.37, 2.39], [4.32, 15.42, 3.28], [4.32, 12.59, 4.13], [4.31, 9.79, 5.08], [4.31, 14.79, 6.02], [4.31, 12.01, 6.99], [4.3, 9.25, 7.95], [4.31, 14.22, 8.87], [4.31, 11.57, 9.71], [4.28, 8.45, 10.76], [4.3, 13.86, 11.59], [2.87, 11.74, 12.01], [4.36, 10.71, 14.22], [4.4, 13.01, 15.43], [4.35, 7.9, 16.36], [4.35, 10.75, 17.22], [4.31, 13.51, 18.22], [4.34, 8.52, 19.11], [4.34, 11.28, 20.09], [4.33, 14.05, 21.06], [4.34, 9.07, 21.98], [4.33, 11.72, 22.81], [4.33, 14.82, 23.83], [-2.89, 11.97, 2.53], [-2.89, 9.23, 3.46], [-2.9, 14.25, 4.41], [-2.9, 11.47, 5.4], [-2.9, 8.68, 6.34], [-2.9, 13.69, 7.3], [-2.9, 10.91, 8.28], [-2.92, 8.12, 9.2], [-2.9, 13.11, 10.22], [-1.43, 10.35, 11.32], [-2.94, 15.34, 12.1], [-1.41, 12.66, 13.35], [-1.37, 8.73, 14.51], [-2.84, 11.32, 15.61], [-2.85, 14.08, 16.58], [-2.86, 9.07, 17.51], [-2.86, 11.84, 18.5], [-2.87, 14.62, 19.45], [-2.87, 9.62, 20.4], [-2.87, 12.39, 21.4], [-2.88, 15.16, 22.31], [-2.88, 10.19, 23.32], [-0.0, 4.2, 2.53], [-0.01, 1.46, 3.46], [-0.01, 6.48, 4.4], [-0.01, 3.7, 5.4], [-0.02, 0.92, 6.35], [-0.02, 5.91, 7.3], [-0.02, 3.14, 8.29], [-0.03, 0.35, 9.22], [-0.02, 5.33, 10.22], [1.42, 2.54, 11.24], [-0.09, 7.62, 11.94], [1.52, 4.59, 13.24], [1.48, 0.88, 14.48], [0.03, 3.59, 15.63], [0.01, 6.3, 16.73], [0.02, 1.3, 17.5], [0.02, 4.06, 18.52], [0.01, 6.86, 19.48], [0.01, 1.85, 20.4], [0.01, 4.62, 21.4], [0.01, 7.39, 22.32], [0.0, 2.42, 23.32], [-0.0, 11.97, 2.53], [-0.01, 9.23, 3.46], [-0.01, 14.25, 4.41], [-0.01, 11.47, 5.4], [-0.02, 8.69, 6.34], [-0.02, 13.68, 7.3], [-0.02, 10.91, 8.29], [-0.02, 8.13, 9.2], [-0.02, 13.1, 10.23], [1.42, 10.38, 11.39], [-0.04, 15.35, 12.07], [1.46, 12.77, 13.36], [1.63, 8.99, 14.54], [0.03, 11.39, 15.61], [0.02, 14.09, 16.55], [0.02, 9.08, 17.5], [0.02, 11.85, 18.49], [0.01, 14.62, 19.44], [0.01, 9.62, 20.4], [0.01, 12.39, 21.39], [0.01, 15.16, 22.31], [0.0, 10.19, 23.32], [2.88, 11.97, 2.53], [2.88, 9.23, 3.46], [2.87, 14.25, 4.4], [2.87, 11.46, 5.4], [2.87, 8.69, 6.35], [2.86, 13.68, 7.3], [2.87, 10.91, 8.29], [2.86, 8.13, 9.24], [2.86, 13.1, 10.22], [4.3, 10.35, 11.36], [2.85, 15.35, 12.05], [4.35, 12.69, 13.3], [4.4, 8.77, 14.48], [2.93, 11.43, 15.6], [2.91, 14.11, 16.57], [2.91, 9.08, 17.49], [2.9, 11.85, 18.5], [2.89, 14.62, 19.45], [2.9, 9.62, 20.4], [2.89, 12.39, 21.4], [2.89, 15.16, 22.32], [2.89, 10.19, 23.32], [0.68, 6.7, 14.21]]}, "run_times": ["search for forms and paths on the learned potential PET-MAD (209 atoms): 10,029 s on 16 vCPUs (AMD EPYC).", "r²SCAN relaxations of forms, paths and saddles in the DFT code, 8 runs (209 atoms): 55 to 233 s each on one H100.", "force constants on the learned potential PET-MAD, from which DFT's optimiser starts, 6 runs (209 atoms): 81 to 232 s each on 8 vCPUs (AMD EPYC, Intel Xeon).", "search for forms and paths on the learned potential PET-MAD, 13 runs (129 to 209 atoms): 35 to 2,667 s each on 8 vCPUs (AMD EPYC, Intel Xeon).", "r²SCAN single point, with a search for lower electronic states, in the DFT code, 23 runs (129 to 433 atoms): 39 to 234 s each on one H100.", "PBEsol stresses of the perfect crystal, for its lattice, in the DFT code (2 atoms): 7 s on 16 vCPUs (AMD EPYC).", "PBEsol single point, with a search for lower electronic states, in the DFT code, 5 runs (129 to 209 atoms): 26 to 46 s each on one H100.", "RPBE stresses of the perfect crystal, for its lattice, in the DFT code (2 atoms): 10 s on 16 vCPUs (AMD EPYC).", "RPBE single point, with a search for lower electronic states, in the DFT code, 5 runs (129 to 209 atoms): 26 to 47 s each on one H100.", "r²SCAN single point, with a search for lower electronic states, in the DFT code, 2 runs (128 to 208 atoms): 491 to 4,713 s each on 16 vCPUs (AMD EPYC, AMD EPYC 9755).", "PBEsol single point, with a search for lower electronic states, in the DFT code, 2 runs (128 to 208 atoms): 308 to 1,397 s each on 16 vCPUs (AMD EPYC, Intel Xeon 6975P-C).", "RPBE single point, with a search for lower electronic states, in the DFT code, 2 runs (128 to 208 atoms): 261 to 1,373 s each on 16 vCPUs (AMD EPYC, Intel Xeon 6975P-C).", "r²SCAN relaxations of forms, paths and saddles in the DFT code, 14 runs (129 atoms): 922 to 8,210 s each on 8 vCPUs (AMD EPYC, AMD EPYC 9755).", "r²SCAN relaxation (129 atoms): 434 s on 8 vCPUs (AMD EPYC 9755).", "r²SCAN relaxation (433 atoms): 50 s on one H100."]}